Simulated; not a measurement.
{"formula": "La4SbSe2S", "space_group": "Imma", "property": "Mössbauer parameters", "of": {"nucleus": "121Sb"}, "method": {"name": "r²SCAN+rVV10", "program": "dft", "known_error": "In our tests its isomer shifts missed 16 measured ones by 0.5 mm/s on average, and its quadrupole couplings missed 83 measured ones of various elements, three of them Sb's, by 10% in the median."}, "notes": ["The parameters are for atoms at rest. Velocities are for the γ ray of 37.13 keV. The coupling is eQVzz, for the ground level's tabulated quadrupole moment Q of −543 mb (Stone, IAEA, INDC(NDS)-0833, 2021).", "The isomer shift is against InSb, from the density at the nucleus by a straight line that is fitted to the measured shifts of 16 sites. In our tests that line put InSb itself at +0.47 mm/s, and not at zero. How well it ranks similar crystals hasn't been tested.", "Spin–orbit coupling is left out, which can move the gradients at and beside Sb. In our tests it moved some heavy elements' by next to nothing, and Bi's in Bi₂Se₃ by over half."], "caution": "Some of these results are doubtful; see the notes after them.", "structure": {"cell": {"a": 8.679, "b": 8.72, "c": 12.31}, "sites": [["La", "8h", 0, 0.0104, 0.7452], ["La", "8i", 0.2399, 0.25, 0.5056], ["Sb", "4a", 0, 0, 0], ["Se", "4b", 0, 0, 0.5], ["Se", "4c", 0.25, 0.25, 0.25], ["S", "4d", 0.25, 0.25, 0.75]], "relaxed_in": "r²SCAN+rVV10", "starting_structure": "a calculated one from the Alexandria database"}, "values": {"sites": {"Sb": {"isomer_shift_mm_per_s": 1.18, "quadrupole_coupling_mm_per_s": 0.28}}}, "ground_state": {"method": "r²SCAN+rVV10", "program": "dft", "energy_above_hull_meV_per_atom": 33, "magnetic_order": "none"}, "notes_on_the_results": {"notes": ["At Sb, a coarser mesh of k-points changes the quadrupole coupling by 0.16 mm/s.", "So its gradient, in 10²¹ V/m², isn't given as a value: Vzz = −0.64 at 47° to its shortest bond (to La) and η = 0.68.", "By Löwdin's projections, Sb's valence shell holds 1.48 s and 3.85 p electrons, of which the p orbital along the axis of Vzz holds 1.28 electrons, and the two across it 1.29 each on average. These counts move charge from anions to cations, so they compare only between sites with like neighbours, and to about 0.03 electron. In our tests an imbalance of under 0.2 electron followed the gradient poorly. In a few test crystals an s electron was worth about −19 mm/s of shift, and a p electron +1."]}, "run_times": {"this_property": ["r²SCAN+rVV10 single point with electric field gradients, 2 runs (16 atoms): 31 s (192 k-points) and 50 s (432 k-points) on 16 vCPUs (Intel Xeon).", "r²SCAN+rVV10 single point (16 atoms, 192 k-points): 37 s on 16 vCPUs (Intel Xeon).", "Together these used 31 vCPU-minutes."]}}